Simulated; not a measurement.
{"formula": "LaMgAu4Zn2", "space_group": "R-3m", "property": "orbital make-up of the electronic states", "method": {"name": "r²SCAN, with Löwdin's projections of the states", "program": "our DFT code", "known_error": "In our tests on 61 crystals, our DFT code and VASP agreed within 0.05 eV on a centre and 1 point on a share nine times in ten, but another choice of orbitals often changes a share by 10 to 60% of itself, and typically moves a centre by 0.1 eV, or by 0.3 for an early metal's d and 0.7 for a metal's p."}, "notes": ["Our DFT code projects the states on free atoms' orbitals, made orthogonal by Löwdin's method, and our own script averages over energy, so counts and shares are approximate.", "A shell's centre is the mean energy of the middle 80% of its filled states, over all its element's atoms, and its marks are the means around their 10% and 90% points. Its count includes its share of the bonds, so a formally empty shell has one too.", "In our tests against measurement (in arXiv:1505.05245 and arXiv:2007.11150), r²SCAN put the d states of Zn and Cd 1.6 to 3.2 eV too high.", "Energies are from the Fermi level, and states are counted down to −12 eV, or −17 for La 5d and Zn 3d. A shell may have gaps between its marks, so its centre is a mean and needn't be a level. Weight in a distant band can pull a mark far out, and the centre too.", "Densities of states are of both spins, and are converged to about 5%, except beside narrow peaks and in dips. Those at the Fermi level are averaged over about 0.1 eV, so beside a steep edge they take in its tail.", "The d shell of La is wide enough to take in part of the neighbours' states, so its weight in the filled states and at the Fermi level can be too high.", "The f shell of La is empty in the free atom, so its count is mixed in from other states, and its weight in the filled states and at the Fermi level depends much on the projection.", "These states are calculated without spin–orbit coupling, which would split Au 5d."], "caution": "Some of these results are doubtful; see the notes after them.", "structure": {"cell": {"a": 4.48, "c": 26.968}, "sites": [["La", "3a", 0, 0, 0], ["Mg", "3b", 0, 0, 0.5], ["Au", "6c", 0, 0, 0.1286], ["Au", "6c", 0, 0, 0.3993], ["Zn", "6c", 0, 0, 0.2373]], "relaxed_in": "r²SCAN", "starting_structure": "a calculated one from the Alexandria database"}, "values": {"filled_shells": {"La 5d": {"electrons_per_atom": 2.3, "centre_eV": -2.48, "lower_mark_eV": -6.0, "upper_mark_eV": -0.3}, "La 4f": {"electrons_per_atom": 0.2, "centre_eV": -2.24, "lower_mark_eV": -5.4, "upper_mark_eV": -0.2}, "Au 5d": {"electrons_per_atom": 9.7, "centre_eV": -4.92, "lower_mark_eV": -6.3, "upper_mark_eV": -3.8}, "Zn 3d": {"electrons_per_atom": 10.0, "centre_eV": -7.59, "lower_mark_eV": -7.8, "upper_mark_eV": -6.7}}, "states_at_the_fermi_level_per_eV_per_atom": 0.4, "mean_states_per_eV_per_atom_in_ranges_from_the_fermi_level": {"−1.5 to 0 eV": 0.35, "−0.3 to 0 eV": 0.37, "0 to 0.3 eV": 0.41, "0 to 1.5 eV": 0.41}, "shares_at_the_fermi_level_percent": {"La 5d": 27, "Au 5d": 7, "La 4f": 3, "the rest": 62}, "states_at_the_fermi_level_per_eV_per_atom_of_its_element": {"La 5d": 0.88, "La 4f": 0.093, "Au 5d": 0.059, "Zn 3d": 0.005}}, "ground_state": {"method": "r²SCAN", "program": "our DFT code", "energy_above_hull_meV_per_atom": 60, "magnetic_order": "none"}, "notes_on_the_results": {"notes": ["Within 1.5 eV of the Fermi level the density of states, per eV and atom and averaged over about 0.1 eV, is highest (0.44) at +0.60 eV. Within 1.5 eV of the Fermi level it is lowest (0.25) at −1.20 eV.", "The rest of the states lies in shells that aren't named, such as most elements' outer s, or in no orbital, as between the atoms. At the Fermi level it is so large that the named shells are a poor description. Most metals' empty p shells aren't projected on, so their neighbours' counts and shares take in part of that weight."]}, "run_times": {"this_property": ["Our DFT code, r²SCAN single point with density of states (8 atoms, 9×9×9 k-mesh, 17×17×17 k-mesh for the density of states): 32 s on 16 vCPUs (AMD EPYC)."]}}